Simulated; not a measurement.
{"material": "amorphous SiO₂/largely crystalline HfO₂ with an oxide layer of 50% Ba and 50% Mg", "family": "dipole layers between amorphous silica and largely crystalline hafnia", "design": {"dopant": "Ba", "codopant": "Mg", "share": 50}, "added_cations_1e14_per_cm2": {"Ba": 3.63, "Mg": 3.63}, "method": "Learned potentials made this structure. NEP89 quenched the two films, and PET-MAD relaxed them, and then, with every mass set to 25 u, melted the middle of the stack at 5000 K, held it at 3200 K for 4.5 ps, cooled it to 1400 K in 9 ps and then to 100 K, and relaxed it. r²SCAN at 500 eV (PAW, Γ point, dipole correction) then relaxed it for up to 12 steps, towards 0.12 eV/Å. Atoms tagged 0 stayed where the potentials put them, and those tagged 2 moved as one body. The undoped stacks' and crystalline oxides' values were calculated beforehand in the DFT code, with the same PAW files. A threshold shift is the vacuum step of a blank, which is the same stack with a layer of HfO₂, less this stack's.", "check_against_measurements": "This method missed its check: for six elements, differences between mean shifts were 0.32 V off, where 0.25 was allowed and predicting no change gives 0.44. That supports a large change's direction, and not its size. The other quantities are unchecked. No measured shift was compared for Ba.", "limits": "There is no silicon channel, gate metal or fixed charge, and the layer was put at the interface by hand. The potentials have no explicit long-range electrostatics. PET-MAD's energies favour large dipoles more than r²SCAN's do, so it probably exaggerates differences between layers. The slab's free faces can set its gap. The melt's height is fixed by an assumed volume for each oxide, which the added thickness mostly repeats.", "note": "This is one small glass. Its step scatters from glass to glass by 0.6 to 1.2 V, depending on the layer, so only the mean of many is a prediction. A state's shares are as the DFT code divides it among the atoms, and another division would give other shares.", "zero_of_the_shifts": "The blank only adds HfO₂ to HfO₂, which should shift nothing, yet its vacuum step lies 0.26 ± 0.05 V from that of the stack with no layer, for an unknown cause. So the zero of these shifts is unsure by about that much, and those from the blank were mostly more negative than the measured ones.", "threshold_shift_of_all_cells_V": {"mean": -0.983, "standard_error": 0.074, "cells": 128, "mean_from_the_stack_with_no_layer": -0.718}, "r2SCAN": {"vacuum_step_hafnia_less_silica_eV": -0.565, "slab_gap_eV": 4.098, "highest_filled_state_shares": {"O": 0.94, "Si": 0.0, "Hf": 0.03, "Mg": 0.01, "Ba": 0.01}, "lowest_empty_state_shares": {"O": 0.56, "Si": 0.05, "Hf": 0.25, "Mg": 0.05, "Ba": 0.09}, "threshold_shift_V": -0.863, "largest_force_left_eV_per_angstrom": 0.113, "dopants": {"Ba": {"effective_coordination_number": 5.48, "oxygen_bond_angstrom": 2.751, "share_of_its_oxygens_on_Si": 0.71, "share_of_its_oxygens_on_Hf": 0.57}, "Mg": {"effective_coordination_number": 4.5, "oxygen_bond_angstrom": 2.044, "share_of_its_oxygens_on_Si": 0.35, "share_of_its_oxygens_on_Hf": 0.88}}, "Si_O_Si_bridges": 41, "oxygens_on_one_Si": 14, "O_O_bonds": 0}, "structure_from_the_learned_potentials": {"cell_angstrom": [10.5, 10.5, 29.0], "elements": "O Si Si Si O O O Si O O O Si Si O Si O Si Si Si O Si O O Si O O O Si Si O O O O O Si O O Si O O Si O O O O Si O O Si O O O O Si O Si O O O Si Si O O Si O O O O O O O O O O O O O O O Hf O O O Hf O O O Hf O O Hf O Hf O O O O Hf O O O Hf O O Hf O O Hf Hf Hf O O O Hf O Hf O O O O O Hf Hf Hf Hf O O O Hf Hf O O Hf O O O Hf Hf Hf O Hf O O O Mg O O O O Ba Ba O Mg Mg Ba O Mg Ba O O", "tags": "0011110000011011100100011010011000111010011111001101010011111000110111101221211111121212122121112112222112212112212122121212211112221222112122211111111111111111", "positions_angstrom": [[3.377, 3.662, 5.985], [4.443, 4.417, 6.969], [7.245, 6.67, 9.1], [9.853, 0.801, 15.258], [6.314, 8.47, 11.549], [2.916, 5.44, 13.558], [4.053, 10.207, 8.434], [3.452, 9.07, 7.431], [10.32, 10.194, 5.798], [0.429, 7.787, 7.082], [9.6, 4.135, 7.296], [5.641, 9.826, 12.157], [4.574, 0.471, 9.715], [0.727, 4.237, 5.341], [5.948, 3.824, 14.945], [6.163, 0.774, 9.494], [2.772, 6.612, 14.785], [1.226, 7.245, 8.43], [0.24, 4.218, 8.415], [1.837, 5.744, 15.839], [5.361, 7.169, 6.913], [0.87, 9.965, 8.253], [9.397, 2.346, 5.308], [9.124, 9.05, 13.462], [0.427, 1.429, 10.208], [4.699, 8.564, 6.527], [9.588, 8.74, 11.865], [9.644, 3.925, 5.71], [10.428, 0.563, 8.928], [9.657, 7.867, 14.422], [9.325, 10.047, 9.595], [4.219, 6.012, 6.846], [7.773, 5.666, 7.941], [6.551, 6.678, 5.921], [9.909, 2.606, 10.862], [5.135, 4.03, 13.538], [10.143, 3.862, 9.843], [0.819, 9.331, 6.753], [9.942, 2.426, 15.221], [2.749, 7.837, 8.268], [1.814, 3.294, 6.188], [8.45, 7.642, 9.555], [4.184, 7.211, 15.336], [3.754, 1.867, 9.96], [6.222, 2.24, 15.224], [4.198, 5.028, 12.624], [6.019, 4.172, 6.576], [0.948, 5.666, 8.526], [9.576, 8.566, 10.227], [4.357, 10.103, 11.086], [9.992, 1.498, 7.675], [7.539, 6.49, 12.964], [1.41, 1.772, 5.777], [4.413, 3.373, 10.004], [2.364, 9.515, 6.302], [7.235, 5.285, 6.431], [4.956, 6.4, 12.306], [10.252, 2.996, 12.329], [0.533, 7.902, 9.807], [6.817, 1.707, 10.68], [6.465, 6.858, 11.867], [4.112, 3.984, 8.494], [5.928, 7.349, 8.441], [10.37, 1.303, 6.094], [6.75, 6.015, 10.482], [8.375, 2.065, 10.591], [1.483, 3.366, 7.786], [7.607, 9.453, 13.735], [5.0, 9.757, 13.625], [5.962, 3.104, 10.501], [3.77, 4.266, 11.226], [8.346, 4.826, 5.315], [10.461, 4.447, 18.407], [3.331, 5.279, 21.875], [10.33, 0.028, 21.872], [8.536, 1.368, 20.052], [6.83, 7.806, 21.684], [8.498, 3.946, 20.066], [2.033, 9.223, 19.717], [3.313, 7.716, 19.604], [5.101, 6.554, 20.081], [2.756, 3.871, 18.154], [2.144, 8.05, 14.269], [10.331, 3.805, 23.26], [5.131, 3.809, 19.407], [8.579, 2.511, 23.632], [2.674, 0.479, 14.639], [1.58, 1.141, 22.154], [3.418, 1.104, 18.021], [5.08, 7.763, 23.64], [3.331, 3.803, 23.257], [4.833, 8.902, 19.097], [5.082, 1.14, 22.154], [6.62, 6.531, 17.947], [1.614, 6.483, 19.961], [7.102, 9.692, 19.042], [3.329, 2.552, 21.671], [8.626, 10.428, 17.938], [5.145, 1.338, 19.979], [1.584, 4.951, 23.691], [3.33, 0.025, 21.869], [8.58, 6.397, 22.172], [1.58, 2.511, 23.625], [9.469, 1.992, 17.798], [1.488, 5.681, 17.94], [8.581, 10.208, 23.688], [10.331, 5.281, 21.879], [6.744, 7.788, 19.543], [10.33, 9.06, 23.267], [5.314, 0.095, 18.214], [7.33, 3.981, 17.825], [5.08, 2.51, 23.626], [10.323, 2.556, 21.673], [3.541, 9.34, 15.335], [5.081, 4.95, 23.69], [1.546, 10.408, 18.269], [10.322, 7.807, 21.686], [8.578, 7.764, 23.646], [0.246, 7.186, 17.743], [6.829, 2.554, 21.672], [10.022, 10.458, 13.843], [8.58, 1.144, 22.157], [6.95, 2.733, 19.55], [5.083, 6.392, 22.168], [6.832, 3.803, 23.26], [8.492, 8.752, 16.955], [6.868, 1.461, 17.848], [5.327, 9.974, 16.284], [8.043, 2.694, 16.418], [3.331, 9.059, 23.264], [6.832, 5.279, 21.876], [1.582, 10.206, 23.685], [10.067, 2.777, 19.554], [5.079, 10.206, 23.686], [1.578, 7.764, 23.638], [8.582, 4.952, 23.692], [5.086, 5.241, 18.011], [3.41, 2.544, 19.473], [6.831, 9.058, 23.266], [8.559, 6.91, 19.928], [1.581, 6.393, 22.168], [6.831, 0.026, 21.872], [3.328, 7.804, 21.683], [1.479, 1.68, 19.777], [10.458, 7.931, 19.648], [8.274, 0.667, 15.796], [0.202, 10.497, 16.412], [4.988, 4.427, 16.133], [3.471, 6.437, 18.02], [2.588, 2.851, 15.635], [1.817, 10.223, 12.431], [6.487, 0.779, 12.009], [6.489, 0.272, 14.779], [10.289, 8.351, 16.253], [9.606, 5.103, 13.579], [2.54, 9.199, 17.043], [8.617, 5.363, 18.68], [6.857, 7.455, 15.389], [7.495, 4.36, 15.101], [10.215, 9.812, 18.937]]}, "structure_after_r2SCAN": {"cell_angstrom": [10.5, 10.5, 29.0], "elements": "O Si Si Si O O O Si O O O Si Si O Si O Si Si Si O Si O O Si O O O Si Si O O O O O Si O O Si O O Si O O O O Si O O Si O O O O Si O Si O O O Si Si O O Si O O O O O O O O O O O O O O O Hf O O O Hf O O O Hf O O Hf O Hf O O O O Hf O O O Hf O O Hf O O Hf Hf Hf O O O Hf O Hf O O O O O Hf Hf Hf Hf O O O Hf Hf O O Hf O O O Hf Hf Hf O Hf O O O Mg O O O O Ba Ba O Mg Mg Ba O Mg Ba O O", "tags": "0011110000011011100100011010011000111010011111001101010011111000110111101221211111121212122121112112222112212112212122121212211112221222112122211111111111111111", "positions_angstrom": [[3.377, 3.662, 5.985], [4.443, 4.417, 6.969], [7.244, 6.663, 9.084], [9.841, 0.741, 15.105], [6.367, 8.395, 11.426], [2.912, 5.343, 13.415], [4.053, 10.207, 8.434], [3.452, 9.07, 7.431], [10.32, 10.194, 5.798], [0.429, 7.787, 7.082], [9.6, 4.135, 7.296], [5.722, 9.74, 12.087], [4.636, 0.449, 9.696], [0.727, 4.237, 5.341], [5.923, 3.726, 14.794], [6.218, 0.767, 9.444], [2.736, 6.502, 14.628], [1.226, 7.245, 8.43], [0.24, 4.218, 8.415], [1.744, 5.639, 15.629], [5.361, 7.169, 6.913], [0.87, 9.965, 8.253], [9.397, 2.346, 5.308], [9.109, 9.012, 13.351], [0.452, 1.405, 10.204], [4.699, 8.564, 6.527], [9.583, 8.694, 11.78], [9.644, 3.925, 5.71], [10.428, 0.563, 8.928], [9.658, 7.838, 14.302], [9.306, 10.051, 9.554], [4.219, 6.012, 6.846], [7.773, 5.666, 7.941], [6.551, 6.678, 5.921], [9.953, 2.591, 10.868], [5.167, 3.959, 13.368], [10.152, 3.838, 9.833], [0.819, 9.331, 6.753], [9.924, 2.366, 15.09], [2.749, 7.837, 8.268], [1.814, 3.294, 6.188], [8.45, 7.645, 9.48], [4.136, 7.079, 15.215], [3.805, 1.833, 9.937], [6.197, 2.141, 15.045], [4.219, 4.986, 12.518], [6.019, 4.172, 6.576], [0.948, 5.666, 8.526], [9.561, 8.562, 10.163], [4.431, 10.034, 11.024], [9.992, 1.498, 7.675], [7.58, 6.434, 12.888], [1.41, 1.772, 5.777], [4.449, 3.338, 9.969], [2.364, 9.515, 6.302], [7.235, 5.285, 6.431], [4.979, 6.37, 12.244], [10.326, 3.0, 12.317], [0.531, 7.905, 9.789], [6.858, 1.685, 10.652], [6.497, 6.796, 11.805], [4.112, 3.984, 8.494], [5.928, 7.349, 8.441], [10.37, 1.303, 6.094], [6.78, 5.945, 10.434], [8.416, 2.046, 10.612], [1.483, 3.366, 7.786], [7.576, 9.388, 13.573], [5.012, 9.614, 13.518], [6.0, 3.081, 10.461], [3.77, 4.25, 11.132], [8.346, 4.826, 5.315], [10.396, 4.292, 18.208], [3.248, 5.1, 21.657], [10.247, -0.151, 21.654], [8.459, 1.2, 19.831], [6.747, 7.627, 21.467], [8.431, 3.785, 19.878], [1.955, 9.088, 19.529], [3.224, 7.579, 19.394], [5.01, 6.373, 19.85], [2.701, 3.751, 17.957], [2.151, 7.928, 14.047], [10.248, 3.626, 23.043], [5.058, 3.647, 19.205], [8.496, 2.332, 23.414], [2.67, 0.33, 14.449], [1.498, 0.962, 21.937], [3.369, 0.988, 17.8], [4.997, 7.584, 23.422], [3.248, 3.624, 23.04], [4.766, 8.741, 18.911], [5.0, 0.961, 21.937], [6.532, 6.386, 17.74], [1.534, 6.327, 19.743], [7.024, 9.538, 18.864], [3.246, 2.373, 21.453], [8.543, 10.324, 17.785], [5.066, 1.181, 19.776], [1.502, 4.772, 23.474], [3.248, -0.154, 21.651], [8.498, 6.218, 21.954], [1.497, 2.332, 23.408], [9.396, 1.86, 17.621], [1.407, 5.539, 17.737], [8.498, 10.028, 23.471], [10.249, 5.102, 21.661], [6.655, 7.63, 19.337], [10.247, 8.881, 23.049], [5.25, -0.054, 18.052], [7.261, 3.84, 17.651], [4.998, 2.331, 23.409], [10.24, 2.377, 21.456], [3.529, 9.209, 15.185], [4.998, 4.771, 23.472], [1.492, 10.286, 18.089], [10.239, 7.628, 21.468], [8.495, 7.585, 23.429], [0.134, 7.018, 17.545], [6.746, 2.375, 21.454], [10.0, 10.422, 13.681], [8.497, 0.965, 21.939], [6.877, 2.584, 19.353], [5.0, 6.213, 21.95], [6.749, 3.624, 23.042], [8.417, 8.668, 16.768], [6.793, 1.32, 17.65], [5.296, 9.834, 16.131], [8.003, 2.596, 16.244], [3.248, 8.88, 23.046], [6.75, 5.1, 21.659], [1.499, 10.027, 23.468], [10.0, 2.63, 19.358], [4.997, 10.027, 23.469], [1.495, 7.585, 23.421], [8.5, 4.773, 23.475], [4.982, 5.114, 17.846], [3.346, 2.403, 19.262], [6.748, 8.879, 23.048], [8.474, 6.75, 19.722], [1.498, 6.214, 21.951], [6.749, -0.153, 21.654], [3.246, 7.625, 21.466], [1.412, 1.531, 19.555], [10.366, 7.778, 19.439], [8.263, 0.578, 15.624], [0.21, 10.432, 16.227], [4.925, 4.296, 15.956], [3.372, 6.317, 17.807], [2.538, 2.693, 15.435], [1.845, 9.961, 12.275], [6.517, 0.725, 11.952], [6.468, 0.176, 14.67], [10.232, 8.289, 16.134], [9.68, 5.096, 13.579], [2.491, 9.064, 16.869], [8.551, 5.21, 18.492], [6.814, 7.347, 15.259], [7.464, 4.273, 14.963], [10.158, 9.658, 18.708]]}, "run_times": ["melt and quench of 2 cells with the learned potential PET-MAD, 64 runs (160 atoms): 2,010 to 4,848 s each on 4 vCPUs (AMD EPYC, Intel Xeon).", "r²SCAN relaxation, 128 runs (160 atoms): 110 to 1,041 s each on 16 vCPUs (AMD EPYC, Intel Xeon).", "HSE06 single point, 4 runs (160 atoms): 398 to 559 s each on 16 vCPUs (AMD EPYC)."]}